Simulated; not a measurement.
{"formula": "BaNdGaO4", "space_group": "P2_12_12_1", "property": "doping limits", "method": {"name": "r²SCAN supercells of the charged native defects, at one k-point, corrected for their size, and set against HSE06's band edges", "program": "VASP 6.6.1, with our DFT code for the band edges and the permittivity, and pydefect 0.10.1 for the correction", "known_error": "Where two crystals' limits differed by 0.75 eV or more, the one with the lower value had reached the higher measured carrier density in 26 of 26 p-type pairs, mostly against three oxides, and 36 of 47 n-type ones, and in wide gaps the limits can be too hopeful by 0.7 eV or more."}, "notes": ["A limit is the Fermi level at which the first of these native defects costs nothing, and says nothing of whether a dopant dissolves or is shallow.", "The remaining notes are on the crystal's structure and ground state.", "Nd is calculated as trivalent, with its 4f electrons held in the core, so their moment and levels are left out. Its PAW file is pslibrary's, regenerated with an added f projector that was set by agreement with VASP.", "The gap in r²SCAN is usually too narrow, but the 4f levels that are left out, above all Pr's and Tb's, can really lie inside a wide gap, and make the real one narrower still."], "caution": "Some of these results are doubtful; see the notes after them.", "values": {"host_band_gap_eV": 5.47, "p_type_limit_above_valence_band_eV": 1.19, "n_type_limit_below_conduction_band_eV": 1.16, "growth_for_these_limits": "the best for each doping"}, "structure": {"cell": {"a": 5.861, "b": 7.113, "c": 9.942}, "sites": [["Ba", "4a", 0.0058, 0.0797, 0.4211], ["Nd", "4a", 0.0136, 0.2476, 0.7996], ["Ga", "4a", 0.0134, 0.5347, 0.4172], ["O", "4a", 0.0009, 0.9017, 0.9227], ["O", "4a", 0.1648, 0.7504, 0.4707], ["O", "4a", 0.2436, 0.4469, 0.3036], ["O", "4a", 0.2445, 0.9859, 0.183]], "relaxed_in": "r²SCAN", "starting_structure": "a measured one from the Crystallography Open Database"}, "ground_state": {"method": "r²SCAN", "program": "our DFT code", "energy_above_hull_meV_per_atom": 0, "magnetic_order_without_4f_moments": "none"}, "notes_on_the_results": {"notes": ["The limits are from vacancies of Ba, Nd, Ga and O; interstitial Ba, Nd, Ga and O; the antisites O on Ba, O on Nd, O on Ga, Ba on O, Nd on O, Nd on Ba, Ga on O, Ga on Ba, Ba on Nd and Ga on Nd. Of the sites of O, only three were calculated. Net charges are in brackets, with any spin. With its electrons paired, each is taken at its usual charges, or, if it has none, at growing charges of both signs, up to one that is too great for it, and beyond 4 only as far as its ions' full charges lead. Unpaired electrons are tried where one of those states has a level for them. A listed state needn't be the defect's stable one anywhere in the gap, and at a high charge may include carriers that the host traps beside it. The supercell has 112 atoms, and its images lie 12.2 Å apart. There, at one mean-value k-point, away from Γ, VASP relaxed 148 defect structures with PBEsol, and then, with r²SCAN, each defect's best at each charge that it held. A relaxation stops, often at its first step in the second functional, once it is predicted to gain under 4 meV more in the first or 8 meV in the second, and that gain is counted. One that runs out of steps may have up to 50 meV left. The size correction (after Kumagai and Oba) uses a static permittivity of 17.2 to 19.2 by axis.", "Aligned by the mean electrostatic potential, HSE06's valence-band top lies 0.76 eV below r²SCAN's, and its conduction-band bottom 0.23 eV above r²SCAN's, whose gap is 4.49 eV with the supercell's settings. The 4f electrons of Nd are held in the core, so any band edge, level or trapping that they would bring is left out. The chemical potentials are bounded by the crystal's competing phases, calculated in our DFT code with r²SCAN at 0 K, and by O₂ at 1000 K and 1 bar, with free energies from CODATA and the NIST-JANAF tables. Any lower form of its own formula is ignored.", "p-type limit: 1.19 eV, counted from the valence-band top into the gap. With the Fermi level there, Nd on Ba (+) and the O vacancy (2+) cost nothing. This is in the growth that favours p-type doping most, with chemical potentials, counted from the elements at 0 K, of −4.58 eV for Ba, −7.39 eV for Nd, −4.38 eV for Ga and −1.10 eV for O, in equilibrium with O₂ gas at 1000 K and 1 bar, solid Ba₆Nd₂Ga₄O₁₅ from the Materials Project and solid Nd₂O₃ from the Materials Project.", "In that growth, with the Fermi level at the valence-band top, the formation energies, in the order in which the donors would pin it, are −1.19 eV for Nd on Ba (+), −2.38 eV for the O vacancy (2+), −2.01 eV for Ga on O (5+), −0.46 eV for Ba on O (4+), −0.44 eV for Nd on O (5+), −0.23 eV for interstitial Ga (3+), 0.82 eV for Ga on O (4+, spin 1/2), 1.35 eV for interstitial Nd (3+), 1.95 eV for Ga on O (3+), 2.62 eV for Nd on O (4+, spin 1/2), 2.49 eV for interstitial Ba (3+, spin 1/2), 1.00 eV for Ga on Ba (+), 1.11 eV for the O vacancy (+, spin 1/2), 3.57 eV for Ba on O (3+, spin 1/2), 2.67 eV for interstitial Ga (2+, spin 1/2), 4.66 eV for Nd on O (3+), 3.15 eV for interstitial Ba (2+), 5.24 eV for Ga on O (2+, spin 1/2), 5.37 eV for interstitial Nd (2+, spin 1/2), 5.56 eV for O on Nd (2+, spin 1/2), 6.58 eV for Ba on O (2+), 3.35 eV for O on Ga (+), 8.38 eV for Nd on O (2+, spin 1/2), 5.14 eV for interstitial Ga (+), 6.26 eV for O on Nd (+), 7.43 eV for interstitial Ba (+, spin 1/2), 8.29 eV for Ga on O (+) and 12.22 eV for Nd on O (+). Nd on Ba (+) has 7 O at 2.28 to 3.05 Å, where Ba had 7 O at 2.57 to 3.02 Å.", "n-type limit: 1.16 eV, counted from the conduction-band bottom into the gap. With the Fermi level there, the Ga vacancy (3−) and interstitial O (2−) cost nothing. This is in the growth that favours n-type doping most, with chemical potentials, counted from the elements at 0 K, of −2.11 eV for Ba, −3.34 eV for Nd, −0.11 eV for Ga and −3.80 eV for O, in equilibrium with solid Nd₃GaO₆ from the Materials Project and solid BaGa₄ from the Materials Project.", "In that growth, with the Fermi level at the conduction-band bottom, the formation energies, in the order in which the acceptors would pin it, are −3.49 eV for the Ga vacancy (3−), −2.33 eV for interstitial O (2−), −1.06 eV for Ba on Nd (−), −2.10 eV for the Ba vacancy (2−), −3.97 eV for O on Ba (4−), −2.59 eV for the Nd vacancy (3−), −4.03 eV for O on Nd (5−), −3.84 eV for O on Ga (5−), −1.80 eV for O on Ga (4−, spin 1/2), −0.64 eV for Ga on Nd (2−), −0.80 eV for O on Nd (4−, spin 1/2), −0.35 eV for O on Ba (3−, spin 1/2), 0.06 eV for Ga on Ba (−), 0.33 eV for the Ga vacancy (2−, spin 1/2), 0.89 eV for O on Ga (3−), 1.33 eV for Ga on O (3−), 1.35 eV for the Nd vacancy (2−, spin 1/2), 2.15 eV for O on Nd (3−), 2.22 eV for Ga on O (2−, spin 1/2), 1.30 eV for Ga on Nd (−, spin 1/2), 1.34 eV for interstitial O (−, spin 1/2), 2.81 eV for O on Ba (2−), 4.17 eV for O on Ga (2−, spin 1/2), 5.20 eV for O on Nd (2−, spin 1/2), 6.77 eV for Ba on O (2−), 3.50 eV for Ga on O (−), 6.76 eV for O on Ba (−, spin 1/2), 7.50 eV for O on Ga (−), 8.34 eV for Ba on O (−, spin 1/2), 9.43 eV for O on Nd (−) and 9.83 eV for Nd on O (−). For Nd on O (3−) there is only a rough estimate from PBEsol, by which it would pin the Fermi level later. Around the Ga vacancy (3−), its 4 nearest O (at first 1.85 Å away) move by 0.1 to 0.5 Å outwards.", "HSE06 often falls short in a gap this wide. DD-RSH-CAM, a hybrid whose exact exchange follows the crystal's screening in r²SCAN, puts the band edges 6.7 eV apart, by our DFT code and without spin–orbit coupling. In oxides that is often 0.5 eV or more too wide. With its edges in place of HSE06's, the same defects would give a p-type limit of 2.11 eV and an n-type limit of 1.52 eV. In our tests on four oxides and nitrides, published n-type limits lay within about 0.2 eV of DD-RSH-CAM's, and three p-type ones between the two hybrids'.", "O on Ba (2+), O on Ba (+), O on Nd (3+), O on Ga (3+) and O on Ga (2+) are left out, since each doesn't hold that charge here, and takes electrons from the valence band or from distant atoms. Ba on O (4−), Ba on O (3−), Nd on O (2−) and Nd on O (4−) are left out, since each doesn't hold that charge here, and gives electrons to the conduction band or to distant atoms. Whether a defect holds a charge was tested only in PBEsol or r²SCAN, so a state that is left out might be held with the Fermi level between r²SCAN's band edge and HSE06's."]}, "run_times": {"this_property": ["Our DFT code, r²SCAN single point (28 atoms, 24 k-points): 18 s on 4 vCPUs (AMD EPYC).", "Our DFT code, HSE06 single point with band energies (28 atoms, 18 k-points, bands at 2 k-points): 4.8 min on 16 vCPUs (Intel Xeon).", "Our DFT code, r²SCAN single point with band energies (28 atoms, 60 k-points, bands at 4 k-points): 39 s on 4 vCPUs (AMD EPYC).", "Our DFT code, r²SCAN DFPT Γ-point phonons, permittivity and Born charges with their ground state (28 atoms, 24 k-points, 96-point k-mesh for the field's response in a reduced basis): 17 min on 16 vCPUs (AMD EPYC).", "pydefect, finite-size charge corrections, 211 runs: 2 to 4 s each on 4 vCPUs, summing to 9.8 min.", "Our DFT code, r²SCAN DFPT permittivity and Born charges with their ground state (28 atoms, 24 k-points, 96-point k-mesh for the field's response in a reduced basis): 2.1 min on 16 vCPUs (AMD EPYC).", "Our DFT code, RPA@r²SCAN dielectric matrix at one q-point with its ground state (28 atoms, 2 k-points, 1,729 empty bands, 150 eV screening cutoff): 2.1 min on 16 vCPUs (Intel Xeon).", "Our DFT code, DD-RSH-CAM single point (28 atoms, 18 k-points): 97 s on 16 vCPUs (AMD EPYC).", "Our DFT code, DD-RSH-CAM's screened stand-in single point with band energies (28 atoms, 18 k-points, bands at 2 k-points): 2.5 min on 16 vCPUs (AMD EPYC).", "Its runs, timed or not, include those on the perfect crystal, and any on an element, but not those behind its hull of competing phases."]}}